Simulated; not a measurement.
{"formula": "TlHoCoCl6", "space_group": "P312", "property": "magnetic ground state among collinear orders", "method": {"name": "r²SCAN+U+rVV10 (U = 2.3 eV on Co)", "program": "our DFT code", "known_error": "On oxides and halides with a U in our tests, it told rightly whether a magnet has a net moment or is an antiferromagnet in 158 of 184, missed measured ordered moments by 0.3 μB on average, and gave an order to 10 of 11 that really have none. Its competing phases and elements may have used any of our builds. Put on one zero, their energies agreed within 0.13 meV per atom in nine of ten, but about one magnetic run in fifty ended in another state."}, "notes": ["The moments are spins alone, and a site's is that within a sphere whose radius is about 0.4 of its atom's shortest bond.", "The values with spin–orbit coupling rest on a further run, with no atom moved and the spins started along c. All the others leave it out. That run, and the one without it on the same k-points, are VASP's in r²SCAN+U, since our DFT code can't add it with our PAW files that hold 4f electrons in the core. VASP's hold them there too.", "Ho is calculated as trivalent, with its 4f electrons held in the core, so their moment and levels are left out. Its PAW file is pslibrary's, regenerated with an added f projector that was set by agreement with VASP.", "VASP's runs for spin–orbit coupling didn't start from the ground state's filling of the orbitals, and with a U they may have ended in others.", "In our tests on five chlorides and bromides, the gap in r²SCAN with a U was up to 1.5 eV too narrow.", "The ground state's values with spin–orbit coupling are our DFT code's without it, plus the changes that VASP finds in r²SCAN+U, since our DFT code can't add it with our PAW files that hold 4f electrons in the core."], "caution": "Some of these results are doubtful; see the notes after them.", "values": {"magnetic_order_without_4f_moments": "antiferromagnetic", "kind_of_order_is_decided_in_this_method": false, "net_moment_without_4f_moments_μB_per_formula_unit": 0.0, "site_moments_without_4f_moments_μB": {"Co": [2.69, -2.69], "Cl": [0.03, -0.03]}, "with_spin_orbit": {"sizes_of_spin_moments_without_4f_moments_μB": {"Co": 2.7}}, "without_it_on_the_same_k_points": {"sizes_of_spin_moments_without_4f_moments_μB": {"Co": 2.7}}, "list_of_orders": [{"order": "the ground state's order (spins opposed in 2/3 of the Co–Co pairs at 6.59 Å and all at 6.90 Å)", "energy_meV_per_magnetic_atom": -0.3}, {"order": "spins opposed in none of the Co–Co pairs at 6.59 Å and all at 6.90 Å", "energy_meV_per_magnetic_atom": -0.3}, {"order": "spins opposed in 2/3 of the Co–Co pairs at 6.59 Å and none at 6.90 Å", "energy_meV_per_magnetic_atom": -0.2}, {"order": "parallel spins", "energy_meV_per_magnetic_atom": 0}]}, "structure": {"cell": {"a": 6.59, "c": 6.901}, "sites": [["Tl", "1a", 0, 0, 0], ["Ho", "1d", "1/3", "2/3", 0.5], ["Co", "1f", "2/3", "1/3", 0.5], ["Cl", "6l", 0.3756, 0.018, 0.2918]], "relaxed_in": "r²SCAN+U+rVV10 (U = 2.3 eV on Co)", "starting_structure": "a calculated one from the Alexandria database"}, "ground_state": {"method": "r²SCAN+U+rVV10", "program": "our DFT code", "energy_above_hull_meV_per_atom": 45}, "notes_on_the_results": {"notes": ["By their coarse meshes of k-points, the list's energies can be several meV off.", "The magnetic order is undecided, since the lowest states are too close to rank with confidence. One of them has a net moment of 3.0 μB per formula unit, and the values are for another. Spins are opposed in 2/3 of the Co–Co pairs at 6.59 Å and in all at 6.90 Å. The spins form alternating (101) layers, 4.4 Å apart. With its spins parallel, the net moment is 3.00 μB per formula unit, which counts the spin outside the spheres too.", "This is the lowest state found from five collinear starts. The list's distances and energies, per Co, are from rougher runs with fewer k-points, on the structure relaxed from parallel spins. With the full k-points, and relaxed only where that promised a gain, this state lies 0.3 meV per Co below parallel spins. Relaxing this order promised next to no gain, so its structure is the one to which the parallel start relaxed. The gap depends on the order: in r²SCAN+U+rVV10 and on the same k-points, another state, with a net moment of 3.0 μB per formula unit, has a gap that is 0.11 eV narrower. The list leaves out the state without moments, which lies at +2554.", "The electrons with a U may settle in several states, and this is the lowest that a search found in this cell."]}}